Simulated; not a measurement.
{"formula": "Na4MgSi2Se6", "space_group": "C2", "property": "infrared spectrum", "method": {"name": "r²SCAN, from the harmonic vibrations at Γ and the Born charges", "program": "dft", "known_error": "In our tests of r²SCAN on 200 measured infrared and Raman lines of 41 crystals, half of the frequencies were within 1.6% and nine in ten within 7%, soft ones worst, but no intensity was compared with a measurement."}, "notes": ["By symmetry, the optical modes are 16A + 20B, seen in both Raman and infrared spectra.", "Only a few kinds of bond are examined in naming a mode's motion, so it may also stretch others.", "The lines are at their harmonic, transverse frequencies. Stability away from Γ wasn't calculated. Intensities are areas, averaged over directions and for a mole of the formula as it's written. A relative one has the largest as 100. Brackets give the direction of the field that is absorbed. Only the main shares of the kinetic energy are given.", "The remaining notes are on the crystal's structure and ground state.", "The gap in r²SCAN is typically 20 to 30% too narrow, by our tests."], "values": {"infrared_active_lines": 36, "strongest_line_cm-1": 405, "its_intensity_km_per_mol": 484, "total_intensity_km_per_mol": 2964, "highest_polar_longitudinal_frequency_cm-1": 532, "lines": [{"frequency_cm-1": 77, "symmetry": "B (⊥ b)", "relative_intensity": 0, "raman_active": true, "kinetic_energy": "Se 83%, Na 16%", "motion": "turns Si₂Se₆ groups"}, {"frequency_cm-1": 79, "symmetry": "A (∥ b)", "relative_intensity": 0, "raman_active": true, "kinetic_energy": "Se 90%"}, {"frequency_cm-1": 83, "symmetry": "B (⊥ b)", "relative_intensity": 0, "raman_active": true, "kinetic_energy": "Se 73%, Na 24%"}, {"frequency_cm-1": 87, "symmetry": "A (∥ b)", "relative_intensity": 0, "raman_active": true, "kinetic_energy": "Se 88%"}, {"frequency_cm-1": 88, "symmetry": "B (⊥ b)", "relative_intensity": 0, "raman_active": true, "kinetic_energy": "Se 82%", "motion": "turns Si₂Se₆ groups"}, {"frequency_cm-1": 96, "symmetry": "B (⊥ b)", "relative_intensity": 0, "raman_active": true, "kinetic_energy": "Se 62%, Na 36%", "motion": "bends Si₂Se₆ groups"}, {"frequency_cm-1": 97, "symmetry": "A (∥ b)", "relative_intensity": 1, "raman_active": true, "kinetic_energy": "Se 76%, Na 23%", "motion": "bends Si₂Se₆ groups"}, {"frequency_cm-1": 106, "symmetry": "A (∥ b)", "relative_intensity": 26, "raman_active": true, "kinetic_energy": "Na 73%, Se 23%"}, {"frequency_cm-1": 109, "symmetry": "B (⊥ b)", "relative_intensity": 4, "raman_active": true, "kinetic_energy": "Na 58%, Se 38%"}, {"frequency_cm-1": 111, "symmetry": "B (⊥ b)", "relative_intensity": 14, "raman_active": true, "kinetic_energy": "Na 60%, Se 32%"}, {"frequency_cm-1": 116, "symmetry": "A (∥ b)", "relative_intensity": 1, "raman_active": true, "kinetic_energy": "Se 71%, Na 25%", "motion": "bends Si₂Se₆ groups"}, {"frequency_cm-1": 119, "symmetry": "B (⊥ b)", "relative_intensity": 27, "raman_active": true, "kinetic_energy": "Na 76%, Se 21%"}, {"frequency_cm-1": 125, "symmetry": "B (⊥ b)", "relative_intensity": 14, "raman_active": true, "kinetic_energy": "Se 44%, Na 43%"}, {"frequency_cm-1": 127, "symmetry": "A (∥ b)", "relative_intensity": 0, "raman_active": true, "kinetic_energy": "Se 94%", "motion": "bends Si₂Se₆ groups"}, {"frequency_cm-1": 138, "symmetry": "B (⊥ b)", "relative_intensity": 22, "raman_active": true, "kinetic_energy": "Se 55%, Na 31%", "motion": "bends Si₂Se₆ groups"}, {"frequency_cm-1": 138, "symmetry": "A (∥ b)", "relative_intensity": 1, "raman_active": true, "kinetic_energy": "Se 77%, Na 18%", "motion": "bends Si₂Se₆ groups"}, {"frequency_cm-1": 140, "symmetry": "B (⊥ b)", "relative_intensity": 13, "raman_active": true, "kinetic_energy": "Na 68%, Se 24%"}, {"frequency_cm-1": 143, "symmetry": "A (∥ b)", "relative_intensity": 1, "raman_active": true, "kinetic_energy": "Na 64%, Se 34%"}, {"frequency_cm-1": 150, "symmetry": "A (∥ b)", "relative_intensity": 0, "raman_active": true, "kinetic_energy": "Se 76%", "motion": "bends Si₂Se₆ groups"}, {"frequency_cm-1": 157, "symmetry": "B (⊥ b)", "relative_intensity": 6, "raman_active": true, "kinetic_energy": "Na 55%, Se 33%"}, {"frequency_cm-1": 161, "symmetry": "A (∥ b)", "relative_intensity": 28, "raman_active": true, "kinetic_energy": "Na 70%, Se 27%"}, {"frequency_cm-1": 167, "symmetry": "B (⊥ b)", "relative_intensity": 29, "raman_active": true, "kinetic_energy": "Na 85%"}, {"frequency_cm-1": 168, "symmetry": "B (⊥ b)", "relative_intensity": 13, "raman_active": true, "kinetic_energy": "Se 50%, Na 20%, Si 15%", "motion": "bends Si₂Se₆ groups"}, {"frequency_cm-1": 170, "symmetry": "A (∥ b)", "relative_intensity": 17, "raman_active": true, "kinetic_energy": "Na 74%, Se 23%"}, {"frequency_cm-1": 179, "symmetry": "B (⊥ b)", "relative_intensity": 39, "raman_active": true, "kinetic_energy": "Na 45%, Mg 33%, Se 21%", "motion": "stretches Mg–Se"}, {"frequency_cm-1": 187, "symmetry": "B (⊥ b)", "relative_intensity": 3, "raman_active": true, "kinetic_energy": "Na 54%, Se 23%, Mg 20%"}, {"frequency_cm-1": 194, "symmetry": "A (∥ b)", "relative_intensity": 69, "raman_active": true, "kinetic_energy": "Mg 80%, Se 16%", "motion": "stretches Mg–Se"}, {"frequency_cm-1": 194, "symmetry": "B (⊥ b)", "relative_intensity": 49, "raman_active": true, "kinetic_energy": "Na 69%, Se 16%"}, {"frequency_cm-1": 204, "symmetry": "B (⊥ b)", "relative_intensity": 18, "raman_active": true, "kinetic_energy": "Mg 52%, Se 32%", "motion": "stretches Mg–Se"}, {"frequency_cm-1": 211, "symmetry": "A (∥ b)", "relative_intensity": 0, "raman_active": true, "kinetic_energy": "Se 98%", "motion": "stretches Si–Si"}, {"frequency_cm-1": 291, "symmetry": "B (⊥ b)", "relative_intensity": 32, "raman_active": true, "kinetic_energy": "Si 65%, Se 30%", "motion": "stretches Si–Se symmetrically"}, {"frequency_cm-1": 405, "symmetry": "A (∥ b)", "relative_intensity": 100, "raman_active": true, "kinetic_energy": "Si 82%, Se 17%", "motion": "stretches Si–Se antisymmetrically"}, {"frequency_cm-1": 413, "symmetry": "A (∥ b)", "relative_intensity": 3, "raman_active": true, "kinetic_energy": "Si 84%", "motion": "stretches Si–Se antisymmetrically"}, {"frequency_cm-1": 415, "symmetry": "B (⊥ b)", "relative_intensity": 6, "raman_active": true, "kinetic_energy": "Si 84%", "motion": "stretches Si–Se antisymmetrically"}, {"frequency_cm-1": 430, "symmetry": "B (⊥ b)", "relative_intensity": 69, "raman_active": true, "kinetic_energy": "Si 79%, Se 17%", "motion": "stretches Si–Se antisymmetrically"}, {"frequency_cm-1": 532, "symmetry": "A (∥ b)", "relative_intensity": 3, "raman_active": true, "kinetic_energy": "Si 97%", "motion": "stretches Si–Se symmetrically"}]}, "structure": {"cell": {"a": 7.655, "b": 11.856, "c": 7.052, "beta": 106.79}, "sites": [["Na", "2a", 0, 0, 0], ["Na", "2a", 0, 0.3125, 0], ["Na", "2a", 0, 0.6369, 0], ["Na", "2b", 0, 0.4664, 0.5], ["Mg", "2b", 0, 0.8257, 0.5], ["Si", "4c", 0.1584, 0.1507, 0.5543], ["Se", "4c", 0.2298, 0.9856, 0.7305], ["Se", "4c", 0.2313, 0.8041, 0.2553], ["Se", "4c", 0.2355, 0.6598, 0.7153]], "relaxed_in": "r²SCAN", "starting_structure": "a calculated one from the Materials Project"}, "ground_state": {"method": "r²SCAN", "program": "dft", "energy_above_hull_meV_per_atom": 0, "magnetic_order": "none"}, "notes_on_the_results": {"notes": ["The Born charges, as means over directions and each element's atoms, are 1.20 for Na, 2.19 for Mg, 1.85 for Si and −1.79 for Se. A line's dipole needn't follow from the mean Born charges, since their principal values run from 0.56 to 1.59 for Na, from 1.28 to 2.65 for Mg, from 1.23 to 2.57 for Si and from −2.53 to −1.16 for Se."]}, "run_times": {"this_property": ["r²SCAN DFPT Γ-point phonons, permittivity and Born charges with their ground state (13 atoms, 30 k-points, further k-points of its own for the field's response): 52 s on 16 vCPUs (AMD EPYC)."]}}